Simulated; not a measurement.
{"formula": "CaLa3Au4", "space_group": "I4/mmm", "property": "optical response and colour of a metal", "method": {"name": "r²SCAN", "program": "dft", "known_error": "In our tests on 21 metals, its reflectance near 633 nm missed the measured one by 4 percentage points in the median, but by 19 to 28 in copper, TiN and AuAl₂, and in an earlier test by 38 in VN."}, "notes": ["The spectrum is that of independent particles, without local fields or spin–orbit coupling. The free electrons' damping isn't calculated, but taken as 0.1 eV. The transitions between bands are smeared by 0.1 eV, and their lifetimes, which would smooth peaks and dips, are left out.", "A reflectance is a flat surface's at normal incidence, and the colour is that of its mirror reflection in daylight. They and ε are means over polarisations. The film is free-standing and has that mean ε, and the sunlight is AM1.5G. The sphere is far smaller than the wavelength, and a value for a range is a mean over photon energy. The dip is the lowest clear local minimum from 390 to 750 nm, and its place is only rough.", "r²SCAN puts the filled d bands of Au too high, so any transitions from them begin too low, in a true metal by some tenths of an eV. r²SCAN misplaces the f levels of La, so the transitions from or to them are unreliable.", "The lowest plasmon is taken as the first energy at which ε₁ rises through zero with an ε₂ under 2, or under 5 if that zero is sharp. The strongest peak of energy loss can lie far higher. Over 8 eV ε₁ often grazes zero, so the plasmon can be many eV wide, and another zero could have counted. Its energy hasn't been tested against measurement."], "structure": {"cell": {"a": 5.274, "c": 15.01}, "sites": [["Ca", "2a", 0, 0, 0], ["La", "2b", 0, 0, 0.5], ["La", "4e", 0, 0, 0.2439], ["Au", "8g", 0, 0.5, 0.124]], "relaxed_in": "r²SCAN", "starting_structure": "a calculated one from the Alexandria database"}, "values": {"unscreened_plasma_energy_of_free_electrons_eV": 4.43, "least_unscreened_plasma_energy_over_polarisations_eV": 4.32, "polarisation_of_plasmon_and_onset": "none, as they are those of the mean ε", "lowest_plasmon_eV": 11.67, "interband_onset_eV": null, "reflectance_percent": {"450 nm": 35, "550 nm": 65, "633 nm": 63, "650 nm": 60}, "permittivity_at_633_nm": {"ε1": -8.4, "ε2": 15}, "dip_in_reflectance": {"wavelength_nm": 400, "reflectance_percent": 22}, "interband_ε2": {"0.5 eV": 61, "0.75 eV": 37, "1 eV": 24, "1.25 eV": 15, "1.5 eV": 14, "2 eV": 14, "3 eV": 3.9, "5 eV": 8.3}, "plasmonic_quality_−ε1/ε2_at_633_nm": 0.56, "colour_CIELAB": {"L*": 84, "a*": -8, "b*": 27, "C*": 28}, "sunlight_absorbed_by_an_opaque_piece_percent": 37, "daylight_through_a_10_nm_film_percent": 43, "width_of_hyperbolic_range_eV": 0.0, "absorption_of_a_small_sphere_in_water_um2_per_um3": {"400 to 700 nm": 35, "700 to 1350 nm": 7.1}, "mean_interband_ε2_from_800_to_2500_nm": 27}, "ground_state": {"method": "r²SCAN", "program": "dft", "energy_above_hull_meV_per_atom": 45, "magnetic_order": "none"}, "notes_on_the_results": {"notes": ["The free electrons' plasma energy is 4.43 eV (4.5 across c and 4.3 along c). The mean ε₁ first rises through zero at 2.92 eV, but with an ε₂ of 4.1 that is too damped to count as a plasmon. With such a loss a zero counts only if its width is under a fifth of its energy, and this one's width is 1.02 eV. The lowest zero that is sharp, or has little loss, is the plasmon at 11.67 eV.", "Up to 8 eV, the mean ε₂ of the transitions between bands has a local peak of 9.9 at 4.6 eV. It is already over 1 at 0.3 eV, the lowest energy that is looked at, so no onset is given. A clear window, in which it stays under 1 just above the plasmon, is looked for only where the plasmon lies under 5 eV.", "Between 0.5 and 5 eV, a small sphere of it in water absorbs with its most prominent peak at 2.56 eV, where its cross-section for each volume is 63 μm² per μm³ and ε is −3.0 + 4.2i. The sphere's plasmon needs ε₁ near −3.5 and a small ε₂.", "From 5.64 eV to 5.88 eV, ε₁ is negative for one polarisation and positive for another, and that is the widest of several such stretches. But to count as hyperbolic it has to be larger in size than ε₂ in both, and no such range is 0.05 eV wide. Within that stretch it comes nearest at 5.85 eV, where ε is −0.09 + 6.6i across c and 0.12 + 6.7i along c."]}, "run_times": {"this_property": ["r²SCAN single point with independent-particle optics (8 atoms, 256 k-points, 160 bands, k·p interpolation between the k-points): 80 s on 4 vCPUs (AMD EPYC)."]}}